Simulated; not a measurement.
{"formula": "HoCo3Ga2", "space_group": "P6/mmm", "property": "Bader charges", "method": {"name": "r²SCAN, with Bader's analysis of the density", "program": "our DFT code", "known_error": "In our tests on ten compounds of lanthanides with 4f in the core, our DFT code's charge on the lanthanide was 0.03 to 0.08 e higher than VASP's, and no other element's differed by more."}, "notes": ["Sites are numbered by element in the order of the structure's list, and are given only where an element's atoms differ by 0.05 e or more.", "A Bader charge is not an oxidation state: in a salt it's usually smaller, and in an alloy it also counts how the atoms share the space.", "Our own script averages the atoms' charges, and gives any maximum of the density on a bond between two like atoms of a non-metal or metalloid to those atoms.", "Electrons between the atoms, as in an electride, count as an atom's unless the density has a maximum there.", "The remaining notes are on the crystal's structure and ground state.", "Ho is calculated as trivalent, with its 4f electrons held in the core, so their moment and levels are left out. Its PAW file is pslibrary's, regenerated with an added f projector that was set by agreement with VASP.", "r²SCAN puts the magnetic metals Cr, Fe and Co too low in energy beside many of their compounds, so one that has been made can seem unstable, most of all where that element is among its competing phases.", "r²SCAN can give a metal moments that are too large, or that the real one lacks, and can choose the wrong order."], "values": {"mean_charges_e": {"Ho": 1.56, "Co": -0.43, "Ga": -0.14}, "charges_of_unlike_sites_e": {"Ho1": 1.49, "Ho2": 1.6, "Co1": -0.25, "Co2": -0.52}, "mean_basin_volumes_Å3": {"Ho": 15.7, "Co": 14.0, "Ga": 15.1}}, "structure": {"cell": {"a": 8.739, "c": 3.98}, "sites": [["Ho", "1a", 0, 0, 0], ["Ho", "2d", "1/3", "2/3", 0.5], ["Co", "3f", 0.5, 0, 0], ["Co", "6l", 0.1853, 0.3706, 0], ["Ga", "6k", 0.3076, 0, 0.5]], "relaxed_in": "r²SCAN", "starting_structure": "a calculated one from the Materials Project"}, "ground_state": {"method": "r²SCAN", "program": "our DFT code", "energy_above_hull_meV_per_atom": 46, "magnetic_order_without_4f_moments": "antiferromagnetic"}, "notes_on_the_results": {"notes": ["The remaining notes are on the crystal's structure and ground state.", "Another structure of this formula, one built by analogy with a form of TbCo₃Ga₂, in space group P-62m, lies 17 meV per atom below the crystal."]}, "run_times": {"this_property": ["Our DFT code, r²SCAN single point with Bader charges (36 atoms, 252 k-points, spin-polarised): 1.9 min on 16 vCPUs (AMD EPYC)."]}}